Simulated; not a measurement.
{"formula": "P2TeO6F2", "space_group": "P-3", "property": "large polarons", "method": {"name": "r²SCAN+rVV10, by Fröhlich's model and Feynman's solution of it, from the band masses, the Born charges and the vibrations at Γ, with the response to a field in r²SCAN", "program": "dft", "known_error": "In our tests on six simple semiconductors and halides, the electrons' coupling lay within 20% of the value that follows from measurements in five (listed by Devreese, arXiv:cond-mat/0004497) and was half of it in CuCl (whose measured phonon we took from memory), and holes, edges of d or f bands and compounds of Pb, Bi or Po weren't tested."}, "notes": ["The values leave out spin–orbit coupling.", "The remaining notes are on the crystal's structure and ground state.", "The gap in r²SCAN+rVV10 is typically 20 to 30% too narrow, by our tests.", "With spin–orbit coupling a gap in r²SCAN+rVV10 is usually too narrow, so it needn't be nearer the real one than the gap without."], "caution": "Some of these results are doubtful; see the notes after them.", "structure": {"cell": {"a": 5.115, "c": 6.821}, "sites": [["P", "2d", "1/3", "2/3", 0.2451], ["Te", "1a", 0, 0, 0], ["O", "6g", 0.0611, 0.3679, 0.1848], ["F", "2d", "1/3", "2/3", 0.4712]], "relaxed_in": "r²SCAN+rVV10", "starting_structure": "a calculated one from the Alexandria database"}, "values": {"electron_frohlich_coupling": null, "electron_polaron_binding_meV": null, "electron_polaron_mass_m_e": null, "hole_frohlich_coupling": null, "hole_polaron_binding_meV": null, "hole_polaron_mass_m_e": null, "mean_longitudinal_polar_phonon_meV": null}, "ground_state": {"method": "r²SCAN+rVV10", "program": "dft", "energy_above_hull_meV_per_atom": 24, "magnetic_order": "none"}, "notes_on_the_results": {"notes": ["A vibration at Γ is too near zero to tell whether the crystal would distort. It lies at 28i cm⁻¹, and its kinetic energy is 49% F and 45% O. The model can't be solved with that vibration. ε∞, which doesn't depend on the vibrations, is 2.99."]}, "run_times": {"this_property": ["r²SCAN+rVV10 finite-difference Γ-point phonons with their ground state (11 atoms, 72 k-points): 31 s on 16 vCPUs (AMD EPYC).", "r²SCAN DFPT permittivity and Born charges with their ground state (11 atoms, 72 k-points, further k-points of its own for the field's response): 8 s on 16 vCPUs (AMD EPYC).", "r²SCAN+rVV10 single point with band energies (11 atoms, 72 k-points, bands at 77 k-points): 6 s on 16 vCPUs (AMD EPYC).", "r²SCAN+rVV10 single point with band energies, 3 runs (11 atoms, 72 k-points, bands at 21 k-points): 8 s each on 4 vCPUs (AMD EPYC), summing to 24 s.", "Together these used 14 vCPU-minutes."]}}